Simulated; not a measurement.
{"formula": "Mn4Fe2P3", "space_group": "Amm2", "property": "magnetic ground state among collinear orders", "method": {"name": "r²SCAN", "program": "dft", "known_error": "On metals of V to Ni other than oxides and halides in our tests, it told rightly whether a magnet has a net moment or is an antiferromagnet in 82 of 96, made strong magnets' net moments 14% too large on average, and gave moments to 13 of 22 that have no magnetic order. Its competing phases and elements may have used any of our builds. Put on one zero, their energies agreed within 0.13 meV per atom in nine of ten, but about one magnetic run in fifty ended in another state."}, "notes": ["The moments are spins alone, and a site's is that within a sphere whose radius is about 0.4 of its atom's shortest bond.", "A label such as Mn1 counts that element's sites, in the structure's order.", "The polarisation is averaged over about 0.1 eV.", "Moments that are too large can reverse the polarisation's sign, as they do in iron.", "r²SCAN puts the magnetic metals Cr, Fe and Co too low in energy beside many of their compounds, so one that has been made can seem unstable, most of all where that element is among its competing phases.", "In our tests r²SCAN made most magnetic metals' net moments too large, a few by over half. A weak moment can be several times too large, and even a large one may not be real.", "r²SCAN's large moments on Mn made several metals' volumes over 5% too large in our tests."], "caution": "Some of these results are doubtful; see the notes after them.", "structure": {"cell": {"a": 3.348, "b": 10.695, "c": 6.164}, "sites": [["Mn", "2a", 0, 0, 0], ["Mn", "2b", 0.5, 0, 0.3474], ["Mn", "4d", 0, 0.1313, 0.6113], ["Fe", "4e", 0.5, 0.2184, 0.9159], ["P", "2b", 0.5, 0, 0.7485], ["P", "4d", 0, 0.1629, 0.2306]], "relaxed_in": "r²SCAN", "starting_structure": "a calculated one from the Alexandria database"}, "values": {"magnetic_order": "ferrimagnetic", "kind_of_order_is_decided_in_this_method": true, "net_moment_μB_per_formula_unit": 11.5, "magnetisation_T": 1.21, "site_moments_μB": {"Mn1": -2.42, "Mn2": 3.34, "Mn3": 2.66, "Fe": 2.67, "P2": -0.03}, "spin_polarisation_at_fermi_level_percent": 3, "list_of_orders": [{"order": "the ground state's order (spins opposed in none of the Fe–Mn3 pairs at 2.61 Å, none at 2.68 Å, all of the Mn1–Mn2 pairs at 2.72 Å and none of the Mn2–Mn3 pairs at 2.72 Å)", "energy_meV_per_magnetic_atom": -70}, {"order": "spins opposed in none of the Fe–Mn3 pairs at 2.61 Å, none at 2.68 Å, none of the Mn1–Mn2 pairs at 2.72 Å and all of the Mn2–Mn3 pairs at 2.72 Å", "energy_meV_per_magnetic_atom": -7.8}, {"order": "parallel spins", "energy_meV_per_magnetic_atom": 0}, {"order": "spins opposed in all of the Fe–Mn3 pairs at 2.61 Å, none at 2.68 Å, none of the Mn1–Mn2 pairs at 2.72 Å and all of the Mn2–Mn3 pairs at 2.72 Å", "energy_meV_per_magnetic_atom": 95}, {"order": "Fe opposed to Mn (spins opposed in all of the Fe–Mn3 pairs at 2.61 Å, all at 2.68 Å, none of the Mn1–Mn2 pairs at 2.72 Å and none of the Mn2–Mn3 pairs at 2.72 Å)", "energy_meV_per_magnetic_atom": 148}]}, "ground_state": {"method": "r²SCAN", "program": "dft", "energy_above_hull_meV_per_atom": 89}, "notes_on_the_results": {"notes": ["By their coarse meshes of k-points, the list's energies can be several meV off.", "Spins are parallel out to 2.68 Å, and opposed in all of the Mn1–Mn2 pairs at 2.72 Å and in none of the Mn2–Mn3 pairs at 2.72 Å.", "This is the lowest state found from 55 collinear starts. The list's distances and energies, per Mn or Fe atom, are from rougher runs with fewer k-points, on one structure close to the final one. With the two compared states relaxed and with the full k-points, this state lies 37 meV per Mn or Fe atom below parallel spins. The list leaves out further states, from +8.8 up."]}}